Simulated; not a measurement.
{"series": "Binding of C₂H₇NO, to give M(III) with 1 × ethanolamine, at a net charge of +3", "what_changes": "the element M", "about": "These values are gathered from the members' own records, and the series may have further members that aren't given here. A pair of members is compared in the methods that have both. The methods disagree on it if two put it in opposite orders, each by more than any stated margin, and it's otherwise too close to tell if one is within that margin. Signs are counted likewise. A percentage is null where the mean size is within the margin. Agreement between methods doesn't show that they're right.", "quantities": [{"quantity": "log₁₀ K of binding, with 12 outer waters", "methods_and_checks": ["Single points in def2-TZVPD and SMD water, with any CCSD(T) in a local approximation (DLPNO) and near its basis limit, on B3LYP-D4's structures and vibrations of the lowest forms that a learned potential proposed, at 25 °C. Any CCSD(T) has ωB97M-V's outer waters. All methods share their arrangements, which scatter by about 6 kJ/mol a solute, so small differences between members may be chance. Against 553 binding constants that were measured, or follow from measured constants, ωB97M-V's values with 12 outer waters were 2.5 powers of ten off on average (50% of their mean size), with a mean error of +1.8. The other methods' average misses were: PBE0-D3(BJ) 3.3, r²SCAN-D4 2.9, CCSD(T) 2.5 (on 131). Between like-charged cases that differ only in the ion or the ligand, the 2741 changes were off by 67% of their measured mean size, and 92% of the 1754 of a power of ten or more had the right sign. Within one oxidation state, the 2708 changes were off by 67% of their measured mean size, and 92% of the 1736 of a power of ten or more had the right sign. The check of ωB97M-V, whose marks were 2 powers of ten, 50% and 85%, was missed."], "members": [{"member": "Cr", "note": "[Cr(H₂O)₆]³⁺ + C₂H₇NO ⇌ [Cr(C₂H₈NO)(OH)(H₂O)₄]³⁺ + H₂O.", "ωB97M-V": 3.8, "PBE0-D3(BJ)": 2.9, "r²SCAN-D4": 2.9}, {"member": "Fe", "note": "[Fe(H₂O)₆]³⁺ + C₂H₇NO ⇌ [Fe(C₂H₇NO)(H₂O)₅]³⁺ + H₂O.", "ωB97M-V": 5.6, "PBE0-D3(BJ)": 5.7, "r²SCAN-D4": 6.2}, {"member": "Co", "note": "[Co(H₂O)₆]³⁺ + C₂H₇NO ⇌ [Co(C₂H₇NO)(H₂O)₄]³⁺ + 2 H₂O.", "ωB97M-V": 11.7, "PBE0-D3(BJ)": 12.6, "r²SCAN-D4": 11.7, "CCSD(T)": 14.1}, {"member": "Ga", "note": "[Ga(H₂O)₆]³⁺ + C₂H₇NO ⇌ [Ga(C₂H₇NO)(H₂O)₄]³⁺ + 2 H₂O.", "ωB97M-V": 7.5, "PBE0-D3(BJ)": 7.9, "r²SCAN-D4": 7.4, "CCSD(T)": 8.8}, {"member": "Ru", "note": "[Ru(H₂O)₆]³⁺ + C₂H₇NO ⇌ [Ru(C₂H₇NO)(H₂O)₄]³⁺ + 2 H₂O.", "ωB97M-V": 12.0, "PBE0-D3(BJ)": 12.1, "r²SCAN-D4": 11.7}, {"member": "Rh", "note": "[Rh(H₂O)₆]³⁺ + C₂H₇NO ⇌ [Rh(C₂H₇NO)(H₂O)₄]³⁺ + 2 H₂O. Its record lists a doubt.", "ωB97M-V": 13.8, "PBE0-D3(BJ)": 15.1, "r²SCAN-D4": 13.9, "CCSD(T)": 16.3}, {"member": "In", "note": "[In(H₂O)₆]³⁺ + C₂H₇NO ⇌ [In(C₂H₇NO)(H₂O)₄]³⁺ + 2 H₂O. Its record lists a doubt.", "ωB97M-V": 5.4, "PBE0-D3(BJ)": 6.3, "r²SCAN-D4": 4.8, "CCSD(T)": 6.2}, {"member": "Ir", "note": "[Ir(H₂O)₆]³⁺ + C₂H₇NO ⇌ [Ir(C₂H₇NO)(H₂O)₄]³⁺ + 2 H₂O.", "ωB97M-V": 11.9, "PBE0-D3(BJ)": 12.4, "r²SCAN-D4": 11.4, "CCSD(T)": 14.2}, {"member": "Au", "note": "[Au(H₂O)₄]³⁺ + C₂H₇NO ⇌ [Au(C₂H₇NO)(H₂O)₃]³⁺ + H₂O. Its record lists a doubt.", "ωB97M-V": 14.4, "PBE0-D3(BJ)": 14.3, "r²SCAN-D4": 12.9}, {"member": "Bi", "note": "[Bi(H₂O)₈]³⁺ + C₂H₇NO ⇌ [Bi(C₂H₈NO)(OH)(H₂O)₅]³⁺ + 2 H₂O.", "ωB97M-V": 5.1, "PBE0-D3(BJ)": 6.7, "r²SCAN-D4": 4.4, "CCSD(T)": 6.9}], "agreement": {"margin": 0.5, "all methods": {"on_each_member's_sign": {"agree": 10, "disagree": 0}, "on_each_pair's_order": {"agree": 38, "disagree": 3, "too_close_to_tell": 4}}, "PBE0-D3(BJ) against ωB97M-V": {"on_each_member's_sign": {"agree": 10, "disagree": 0}, "on_each_pair's_order": {"agree": 38, "disagree": 1, "too_close_to_tell": 6}, "mean_difference": 0.48, "mean_absolute_difference_as_percent_of_the_mean_size": 7.5, "mean_absolute_difference_in_changes_between_members_as_percent_of_their_mean_size": 18.3}, "r²SCAN-D4 against ωB97M-V": {"on_each_member's_sign": {"agree": 10, "disagree": 0}, "on_each_pair's_order": {"agree": 38, "disagree": 1, "too_close_to_tell": 6}, "mean_difference": -0.39, "mean_absolute_difference_as_percent_of_the_mean_size": 5.8, "mean_absolute_difference_in_changes_between_members_as_percent_of_their_mean_size": 14.6}, "CCSD(T) against ωB97M-V": {"on_each_member's_sign": {"agree": 6, "disagree": 0}, "on_each_pair's_order": {"agree": 13, "disagree": 0, "too_close_to_tell": 2}, "mean_difference": 1.85, "mean_absolute_difference_as_percent_of_the_mean_size": 20.0, "mean_absolute_difference_in_changes_between_members_as_percent_of_their_mean_size": 18.3}}}, {"quantity": "log₁₀ K of binding, with no outer waters", "methods_and_checks": ["Single points in def2-TZVPD and SMD water, with any CCSD(T) in a local approximation (DLPNO) and near its basis limit, on B3LYP-D4's structures and vibrations of the lowest forms that a learned potential proposed, at 25 °C. Each species' form was chosen by ωB97M-V, allowing for outer waters, and so needn't be its lowest without them, or in another method. Against 553 binding constants that were measured, or follow from measured constants, ωB97M-V's values with no outer waters were 9.3 powers of ten off on average (185% of their mean size), with a mean error of +9.3. The other methods' average misses were: PBE0-D3(BJ) 10.0, r²SCAN-D4 10.1, LC-ωPBE-D3(BJ) 10.4, CCSD(T) 9.1 (on 188). Between like-charged cases that differ only in the ion or the ligand, the 2741 changes were off by 121% of their measured mean size, and 93% of the 1754 of a power of ten or more had the right sign. Within one oxidation state, the 2708 changes were off by 120% of their measured mean size, and 93% of the 1736 of a power of ten or more had the right sign. The check of ωB97M-V, whose marks were 2 powers of ten, 50% and 85%, was missed."], "members": [{"member": "Cr", "note": "[Cr(H₂O)₆]³⁺ + C₂H₇NO ⇌ [Cr(C₂H₈NO)(OH)(H₂O)₄]³⁺ + H₂O.", "ωB97M-V": 10.2, "PBE0-D3(BJ)": 11.5, "r²SCAN-D4": 11.7, "LC-ωPBE-D3(BJ)": 11.6}, {"member": "Fe", "note": "[Fe(H₂O)₆]³⁺ + C₂H₇NO ⇌ [Fe(C₂H₇NO)(H₂O)₅]³⁺ + H₂O.", "ωB97M-V": 12.8, "PBE0-D3(BJ)": 14.6, "r²SCAN-D4": 16.3, "LC-ωPBE-D3(BJ)": 14.8}, {"member": "Co", "note": "[Co(H₂O)₆]³⁺ + C₂H₇NO ⇌ [Co(C₂H₇NO)(H₂O)₄]³⁺ + 2 H₂O.", "ωB97M-V": 16.2, "PBE0-D3(BJ)": 17.0, "r²SCAN-D4": 16.4, "LC-ωPBE-D3(BJ)": 18.5, "CCSD(T)": 18.6}, {"member": "Ga", "note": "[Ga(H₂O)₆]³⁺ + C₂H₇NO ⇌ [Ga(C₂H₇NO)(H₂O)₄]³⁺ + 2 H₂O.", "ωB97M-V": 9.8, "PBE0-D3(BJ)": 10.4, "r²SCAN-D4": 9.4, "LC-ωPBE-D3(BJ)": 11.4, "CCSD(T)": 11.1}, {"member": "Ru", "note": "[Ru(H₂O)₆]³⁺ + C₂H₇NO ⇌ [Ru(C₂H₇NO)(H₂O)₄]³⁺ + 2 H₂O.", "ωB97M-V": 15.7, "PBE0-D3(BJ)": 16.8, "r²SCAN-D4": 16.2, "LC-ωPBE-D3(BJ)": 17.1}, {"member": "Rh", "note": "[Rh(H₂O)₆]³⁺ + C₂H₇NO ⇌ [Rh(C₂H₇NO)(H₂O)₄]³⁺ + 2 H₂O. Its record lists a doubt.", "ωB97M-V": 18.2, "PBE0-D3(BJ)": 19.3, "r²SCAN-D4": 18.8, "LC-ωPBE-D3(BJ)": 19.8, "CCSD(T)": 20.7}, {"member": "In", "note": "[In(H₂O)₆]³⁺ + C₂H₇NO ⇌ [In(C₂H₇NO)(H₂O)₄]³⁺ + 2 H₂O. Its record lists a doubt.", "ωB97M-V": 8.8, "PBE0-D3(BJ)": 9.5, "r²SCAN-D4": 8.6, "LC-ωPBE-D3(BJ)": 10.3, "CCSD(T)": 9.7}, {"member": "Ir", "note": "[Ir(H₂O)₆]³⁺ + C₂H₇NO ⇌ [Ir(C₂H₇NO)(H₂O)₄]³⁺ + 2 H₂O.", "ωB97M-V": 18.4, "PBE0-D3(BJ)": 19.5, "r²SCAN-D4": 19.0, "LC-ωPBE-D3(BJ)": 19.9, "CCSD(T)": 20.7}, {"member": "Au", "note": "[Au(H₂O)₄]³⁺ + C₂H₇NO ⇌ [Au(C₂H₈NO)(OH)(H₂O)₂]³⁺ + H₂O. Its record lists a doubt.", "ωB97M-V": 27.7, "PBE0-D3(BJ)": 30.6, "r²SCAN-D4": 30.5, "LC-ωPBE-D3(BJ)": 29.0, "CCSD(T)": 29.8}, {"member": "Bi", "note": "[Bi(H₂O)₈]³⁺ + C₂H₇NO ⇌ [Bi(C₂H₈NO)(OH)(H₂O)₅]³⁺ + 2 H₂O.", "ωB97M-V": 6.6, "PBE0-D3(BJ)": 7.8, "r²SCAN-D4": 6.7, "LC-ωPBE-D3(BJ)": 8.3, "CCSD(T)": 8.4}], "agreement": {"margin": 0.5, "all methods": {"on_each_member's_sign": {"agree": 10, "disagree": 0}, "on_each_pair's_order": {"agree": 40, "disagree": 0, "too_close_to_tell": 5}}, "PBE0-D3(BJ) against ωB97M-V": {"on_each_member's_sign": {"agree": 10, "disagree": 0}, "on_each_pair's_order": {"agree": 42, "disagree": 0, "too_close_to_tell": 3}, "mean_difference": 1.26, "mean_absolute_difference_as_percent_of_the_mean_size": 8.7, "mean_absolute_difference_in_changes_between_members_as_percent_of_their_mean_size": 9.8}, "r²SCAN-D4 against ωB97M-V": {"on_each_member's_sign": {"agree": 10, "disagree": 0}, "on_each_pair's_order": {"agree": 40, "disagree": 0, "too_close_to_tell": 5}, "mean_difference": 0.92, "mean_absolute_difference_as_percent_of_the_mean_size": 7.2, "mean_absolute_difference_in_changes_between_members_as_percent_of_their_mean_size": 20.1}, "LC-ωPBE-D3(BJ) against ωB97M-V": {"on_each_member's_sign": {"agree": 10, "disagree": 0}, "on_each_pair's_order": {"agree": 42, "disagree": 0, "too_close_to_tell": 3}, "mean_difference": 1.63, "mean_absolute_difference_as_percent_of_the_mean_size": 11.3, "mean_absolute_difference_in_changes_between_members_as_percent_of_their_mean_size": 4.7}, "CCSD(T) against ωB97M-V": {"on_each_member's_sign": {"agree": 7, "disagree": 0}, "on_each_pair's_order": {"agree": 20, "disagree": 0, "too_close_to_tell": 1}, "mean_difference": 1.9, "mean_absolute_difference_as_percent_of_the_mean_size": 12.6, "mean_absolute_difference_in_changes_between_members_as_percent_of_their_mean_size": 8.3}}}, {"quantity": "the product's shortest bond from the centre to that ligand, in Å", "methods_and_checks": ["B3LYP-D4 in C-PCM water, with no outer waters. Each species' form was chosen by ωB97M-V, allowing for outer waters, and so needn't be its lowest without them, or in another method."], "members": [{"member": "Cr", "note": "In [Cr(C₂H₈NO)(OH)(H₂O)₄]³⁺.", "B3LYP-D4": 2.013}, {"member": "Fe", "note": "In [Fe(C₂H₇NO)(H₂O)₅]³⁺.", "B3LYP-D4": 1.795}, {"member": "Co", "note": "In [Co(C₂H₇NO)(H₂O)₄]³⁺.", "B3LYP-D4": 1.912}, {"member": "Ga", "note": "In [Ga(C₂H₇NO)(H₂O)₄]³⁺.", "B3LYP-D4": 2.022}, {"member": "Ru", "note": "In [Ru(C₂H₇NO)(H₂O)₄]³⁺.", "B3LYP-D4": 2.035}, {"member": "Rh", "note": "In [Rh(C₂H₇NO)(H₂O)₄]³⁺.", "B3LYP-D4": 2.028}, {"member": "In", "note": "In [In(C₂H₇NO)(H₂O)₄]³⁺.", "B3LYP-D4": 2.215}, {"member": "Ir", "note": "In [Ir(C₂H₇NO)(H₂O)₄]³⁺.", "B3LYP-D4": 2.05}, {"member": "Au", "note": "In [Au(C₂H₈NO)(OH)(H₂O)₂]³⁺.", "B3LYP-D4": 2.031}, {"member": "Bi", "note": "In [Bi(C₂H₈NO)(OH)(H₂O)₅]³⁺.", "B3LYP-D4": 2.519}]}]}